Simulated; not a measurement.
{"formula": "BaGa2Se4", "space_group": "Cccm", "property": "point defect", "of": {"defect": "interstitial Ga"}, "method": {"name": "HSE06 supercell at one k-point, with the atoms held where r²SCAN+rVV10 left them after a search in PBEsol, and corrected for its size", "program": "VASP 6.6.1, with our DFT code for the band gap and the permittivities, and pydefect 0.10.1 for the correction"}, "notes": ["Charges from +3 to +1 were calculated, in a supercell of 56 atoms whose images lie 12.5 Å apart. There, at one mean-value k-point, away from Γ, VASP relaxed six defect structures with PBEsol, and then, with r²SCAN+rVV10, the best at each charge that the defect held. A relaxation stops, often at its first step in the second functional, once it is predicted to gain under 4 meV more in the first or 8 meV in the second, and that gain is counted. One that runs out of steps may have up to 50 meV left. The size correction (after Kumagai and Oba) uses a static permittivity of 8.0 to 10.9 by axis.", "Only its likeliest places were calculated, so a lower one may have been missed. Only the nearest neighbours are listed, so longer bonds may be left out.", "The remaining notes are on the crystal's structure and ground state.", "The gap in r²SCAN+rVV10 is typically 20 to 30% too narrow, by our tests."], "caution": "Some of these results are doubtful; see the notes after them.", "values": {"host_band_gap_eV": 2.81, "stable_charges": [1, 0], "further_charges_may_be_stable": true, "transition_levels": [{"charges": "+1/0", "above_valence_band_eV": 2.75, "below_conduction_band_eV": 0.06, "kind": "shallow donor"}]}, "structure": {"cell": {"a": 6.269, "b": 11.285, "c": 11.334}, "sites": [["Ba", "4a", 0, 0, 0.25], ["Ga", "8l", 0.0007, 0.2573, 0], ["Se", "8k", 0.25, 0.25, 0.163], ["Se", "8l", 0.2405, 0.9131, 0]], "relaxed_in": "r²SCAN+rVV10", "starting_structure": "a calculated one from the Materials Project"}, "ground_state": {"method": "r²SCAN+rVV10", "program": "our DFT code", "energy_above_hull_meV_per_atom": 0, "magnetic_order": "none"}, "notes_on_the_results": {"notes": ["VASP then ran HSE06 on three of the defect's structures and on the perfect cell, with the atoms held. Those are the states that were stable in r²SCAN or might become so, and the hybrid hasn't tested any other charge. The valence-band top is the perfect cell's highest level, moved by r²SCAN's step from its k-point to the true top, and the gap of 2.8 eV is HSE06's by our DFT code.", "As the Fermi level rises through the gap, the defect's charge goes from +1 to 0. (+1/0) is shallow: no supercell had that charge, and a hydrogen-like model with a calculated band mass of 0.37 free-electron masses binds it by roughly 0.062 eV. No negative state was found to be stable in the gap.", "Counting from the valence-band top, the study from r²SCAN+rVV10's energies, in the same gap, has (+1/0) shallow, about 0.062 eV from the conduction-band bottom by a hydrogen-like model.", "At a charge of +1, it has 6 Se at 2.93 to 3.53 Å and 2 Ba at 3.49 Å.", "No run was made at a charge of 0, so a deeper state there isn't ruled out. No run was made at a negative charge, since the search stops where PBEsol shows no level of the defect's own for more electrons, so such a state isn't ruled out. No search was made for a distortion that traps its electron on the host's atoms, and one so light is taken to stay free.", "A shallow level's depth isn't the hybrid's own, since the model takes its mass and permittivity from the study in r²SCAN. HSE06 often makes so wide a gap too narrow, by a few tenths of an eV or, in the widest, by over 2 eV, so levels may lie further from one edge or both than is given, and one just inside the true gap may be missed."], "on_the_method": {"known_error": "This sort of defect wasn't checked systematically, but donors' levels deeper than 0.1 eV were 0.3 eV from measured ones on average, and anion vacancies' 0.5 eV."}}, "run_times": {"this_property": ["Our DFT code, r²SCAN single point, 2 runs (14 atoms): 8 s (24 k-points) and 24 s (108 k-points) on 4 vCPUs.", "Our DFT code, r²SCAN single point with band energies, 3 runs (14 atoms, 24 k-points): from 9 s (bands at 6 k-points) to 20 s (bands at 50 k-points) on 4 vCPUs, summing to 45 s.", "Our DFT code, HSE06 single point with band energies (14 atoms, 24 k-points, bands at 2 k-points): 2.6 min on 16 vCPUs (Intel Xeon).", "Our DFT code, r²SCAN single point with band energies (14 atoms, 75 k-points, bands at 4 k-points): 24 s on 4 vCPUs (Intel Xeon).", "Our DFT code, r²SCAN DFPT Γ-point phonons, permittivity and Born charges with their ground state (14 atoms, 48 k-points, further k-points of its own for the field's response): 2.1 min on 16 vCPUs (Intel Xeon).", "pydefect, finite-size charge corrections, 12 runs: 2 to 4 s each on 4 vCPUs, summing to 28 s.", "Its runs, timed or not, include those on the perfect crystal, and the semilocal search for the defect's structures."]}}